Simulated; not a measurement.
{"formula": "LiNd2IrO6", "space_group": "P2_1/c", "property": "band gap", "method": {"name": "HSE06, without phonons or spin–orbit coupling", "program": "our DFT code", "known_error": "In our one test on a magnet of a 4d or 5d metal HSE06's gap was about 2 eV wider than the measured one, and in 44 magnetic insulators of 3d metals it missed by 0.7 eV on average."}, "notes": ["Whether the gap is direct is judged in the zone of the magnetic cell, which is twice as large as the crystal's primitive cell and folds its bands.", "Real 4f levels can lie within the gap, and absorb light below it.", "HSE06 with spin–orbit coupling isn't set up here for magnets.", "Spin–orbit coupling, which is left out, may change this gap.", "An atomic sphere holds only a third to three quarters of a 4d or 5d ion's spin.", "The remaining notes are on the crystal's structure and ground state.", "Nd is calculated as trivalent, with its 4f electrons held in the core, so their moment and levels are left out. Its PAW file is pslibrary's, regenerated with an added f projector that was set by agreement with VASP.", "The ground state's band edges weren't searched for again with spin–orbit coupling, so its gap with that may be too wide. The ground state's two gaps alone don't show whether spin–orbit coupling has inverted the bands.", "The ground state's values with spin–orbit coupling are our DFT code's without it, plus the changes that VASP finds in r²SCAN, since our DFT code can't add it with our PAW files that hold 4f electrons in the core.", "The magnetic orders were compared without spin–orbit coupling, which is strong on Ir, and can change which is lowest.", "r²SCAN can choose the wrong magnetic order, or give one to a crystal that really has none."], "caution": "Some of these results are doubtful; see the notes after them.", "structure": {"cell": {"a": 5.4, "b": 5.726, "c": 9.342, "beta": 123.53}, "sites": [["Li", "2a", 0, 0, 0], ["Nd", "4e", 0.2296, 0.0693, 0.7457], ["Ir", "2d", 0.5, 0, 0.5], ["O", "4e", 0.1523, 0.1906, 0.4515], ["O", "4e", 0.2747, 0.7162, 0.4527], ["O", "4e", 0.3421, 0.0261, 0.2514]], "relaxed_in": "r²SCAN", "starting_structure": "a measured one from the Crystallography Open Database"}, "values": {"band_gap_eV": 1.55, "gap_type": "direct", "least_direct_gap_eV": 1.55, "band_gap_with_spin_orbit_eV": null, "sizes_of_the_largest_moments_within_atomic_spheres_μB": {"Ir": 0.89, "O": 0.18}}, "ground_state": {"method": "r²SCAN", "program": "our DFT code", "energy_above_hull_meV_per_atom": 0, "band_gap_eV": 0.34, "band_gap_with_spin_orbit_eV": 0.37, "magnetic_order_without_4f_moments": "antiferromagnetic"}, "notes_on_the_results": {"notes": ["HSE06 can hold up moments and open a false gap in a compound of a 4d or 5d metal that is really a metal, as many ruthenates and molybdates are.", "The remaining notes are on the crystal's structure and ground state.", "By the formula's charges, its Ir has four 5d electrons, and in an octahedron spin–orbit coupling usually leaves such an ion with no moment (J = 0). So the real crystal may well have no moments on Ir, and no order of them. In our tests K₂OsBr₆ and Ba₂YIrO₆ kept their moments even with the coupling, though both are really non-magnetic (Warzanowski et al., doi:10.1103/PhysRevB.108.125120, 2023; and Hammerath et al., arXiv:1707.06027, 2017)."]}, "run_times": {"this_property": ["Our DFT code, HSE06 single point with band energies (40 atoms, 16 k-points, bands at 5 k-points, spin-polarised): 16 min on 16 vCPUs (AMD EPYC)."]}}